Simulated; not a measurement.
{"formula": "CuAlTe2", "space_group": "I-42d", "property": "point defect", "of": {"defect": "F on Te's site"}, "method": {"name": "HSE06 supercell at one k-point, with the atoms held where r²SCAN+rVV10 left them after a search in PBEsol, and corrected for its size", "program": "VASP 6.6.1, with our DFT code for the band gap and the permittivities, and pydefect 0.10.1 for the correction", "known_error": "Twenty donors' levels were 0.13 eV from measured ones on average, but the eight deeper than 0.1 eV were 0.3 off and the worst 1.2."}, "notes": ["Charges from +1 to −3 were calculated, in a supercell of 48 atoms whose images lie 11.2 Å apart. There, at one mean-value k-point, away from Γ, VASP relaxed 17 defect structures with PBEsol, and then, with r²SCAN+rVV10, the best at each charge that the defect held. A relaxation stops, often at its first step in the second functional, once it is predicted to gain under 4 meV more in the first or 8 meV in the second, and that gain is counted. One that runs out of steps may have up to 50 meV left. The size correction (after Kumagai and Oba) uses a static permittivity of 9.9 to 10.3 by axis.", "Only the nearest neighbours are listed, so longer bonds may be left out.", "The remaining notes are on the crystal's structure and ground state.", "r²SCAN+rVV10 puts Cu's and Ag's filled d levels too high, so such a compound's gap is typically 0.6 to 1.1 eV too narrow, and can close.", "With spin–orbit coupling a gap in r²SCAN+rVV10 is usually too narrow, so it needn't be nearer the real one than the gap without."], "caution": "Some of these results are doubtful; see the notes after them.", "values": {"host_band_gap_eV": 2.26, "stable_charges": [1, -1, -3], "further_charges_may_be_stable": true, "transition_levels": [{"charges": "+1/-1", "above_valence_band_eV": 1.13, "below_conduction_band_eV": 1.13}, {"charges": "-1/-3", "above_valence_band_eV": 2.08, "below_conduction_band_eV": 0.18}]}, "structure": {"cell": {"a": 6.014, "c": 11.955}, "sites": [["Cu", "4a", 0, 0, 0], ["Al", "4b", 0, 0, 0.5], ["Te", "8d", 0.2408, 0.25, 0.125]], "relaxed_in": "r²SCAN+rVV10", "starting_structure": "a calculated one from the Materials Project"}, "ground_state": {"method": "r²SCAN+rVV10", "program": "our DFT code", "energy_above_hull_meV_per_atom": 0, "magnetic_order": "none"}, "notes_on_the_results": {"notes": ["VASP then ran HSE06 on five of the defect's structures and on the perfect cell, with the atoms held. Those are the states that were stable in r²SCAN or might become so, and the hybrid hasn't tested any other charge. The valence-band top is the perfect cell's highest level, moved by r²SCAN's step from its k-point to the true top, and the gap of 2.3 eV is HSE06's by our DFT code. These values leave out spin–orbit coupling, which narrows the ground state's gap by 0.16 eV.", "As the Fermi level rises through the gap, the defect's charge goes from +1 to −1, then −3. (+1/−1) lies 1.13 eV above the valence-band top and 1.13 eV below the conduction-band bottom. It takes more than one electron at once (negative U), and there the charge 0 lies 0.16 eV higher. (−1/−3) lies 2.08 eV above the valence-band top and 0.18 eV below the conduction-band bottom. It takes more than one electron at once, but there the charge −2 lies 0.02 eV higher, so near that a negative U isn't shown.", "Counting from the valence-band top, the study from r²SCAN+rVV10's energies, in the same gap, has (+1/−1) at 1.10 eV; (−1/−2) at 1.91 eV; (−2/−3) at 2.12 eV.", "At a charge of +1, it has 2 Al at 1.89 Å, where Te had 2 Cu at 2.57 Å and 2 Al at 2.63 Å, and lies 1.2 Å off the site. At a charge of −1, it has 1 Al at 1.72 Å and 1 Cu at 2.31 Å, where Te had 2 Cu at 2.57 Å and 2 Al at 2.63 Å, and lies 1.3 Å off the site, and one Al atom has moved 1.0 Å towards the defect's site. At a charge of −3, it has 1 Al at 1.74 Å and 1 Cu at 2.44 Å, where Te had 2 Cu at 2.57 Å and 2 Al at 2.63 Å, and lies 1.6 Å off the site, and one Al atom has moved 1.6 Å towards the defect's site.", "That near the conduction-band bottom, and at so high a charge, (−1/−3) may not lie in the gap at all, given the error of the correction for the cell's size."]}, "run_times": {"this_property": ["Our DFT code, r²SCAN single point, 2 runs (8 atoms): 8 s (75 k-points) and 12 s (200 k-points) on 4 vCPUs (AMD EPYC).", "Our DFT code, r²SCAN single point with band energies, 3 runs (8 atoms): from 6 s (5×5×5 k-mesh, bands at 4 k-points) to 10 s (75 k-points, bands at 49 k-points) on 4 vCPUs (AMD EPYC), summing to 23 s.", "Our DFT code, HSE06 single point with band energies (8 atoms, 75 k-points, bands at 4 k-points): 73 s on 16 vCPUs (AMD EPYC).", "Our DFT code, r²SCAN DFPT Γ-point phonons, permittivity and Born charges with their ground state (8 atoms, 75 k-points, 7×7×7 k-mesh for the density and further k-points of its own for the field's response): 46 s on 16 vCPUs (AMD EPYC).", "pydefect, finite-size charge corrections, 22 runs: 2 to 3 s each on 4 vCPUs, summing to 46 s.", "Its runs, timed or not, include those on the perfect crystal, and the semilocal search for the defect's structures."]}}